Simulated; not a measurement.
{"formula": "NpCmPo6", "space_group": "Amm2", "property": "band gap", "method": {"name": "HSE06, without phonons or spin–orbit coupling", "program": "dft", "known_error": "In our tests HSE06 left no gap in two magnets that are measured to have one of about 1 eV or more."}, "notes": ["The calculation keeps the crystal's symmetry, so it could miss a gap that needs orbitals or charges to order, or atoms to pair.", "The remaining notes are on the crystal's structure and ground state.", "One compound that might be among its lowest competing phases, NpPo₅ (structure by analogy, space group Pna2_1, with 24 atoms in its primitive cell), went uncalculated, so the energy above the hull may be too low.", "Nearly all the compounds of Cm and Po from which the hull is built are copies of like elements' compounds, so a missing competing phase is likelier than usual.", "A partly filled 5f shell has several states in r²SCAN, and a calculation can end in one that is up to 0.1 eV per atom above the lowest, with another gap and another ranking of the magnetic orders. In our tests, r²SCAN's volumes for metals with moments on uranium, plutonium or americium ran from 6% too small to 15% too large.", "The ground state's moments on neptunium are the spins alone, without the orbital moments that spin–orbit coupling brings. The real moments on neptunium, and their order, may be quite different, and in many such metals they vanish.", "DFT can miss strong correlation in the 5f bands of neptunium, so the real states at the Fermi level may be quite different.", "r²SCAN+rVV10 can give a metal moments that are too large, or that the real one lacks, and can choose the wrong order."], "values": {"band_gap_eV": 0.0}, "structure": {"cell": {"a": 4.552, "b": 4.505, "c": 26.498}, "sites": [["Np", "2a", 0, 0, 0], ["Cm", "2b", 0.5, 0, 0.3389], ["Po", "2a", 0, 0, 0.2417], ["Po", "2a", 0, 0, 0.5966], ["Po", "2a", 0, 0, 0.8743], ["Po", "2b", 0.5, 0, 0.0977], ["Po", "2b", 0.5, 0, 0.4646], ["Po", "2b", 0.5, 0, 0.7418]], "relaxed_in": "r²SCAN+rVV10", "starting_structure": "a guess, made by putting other elements into another crystal's structure, with its cell estimated from like compounds, by learned potentials and a fit to DFT's volumes"}, "ground_state": {"method": "r²SCAN+rVV10", "program": "dft", "energy_above_hull_meV_per_atom": 0, "band_gap_eV": 0.0, "band_gap_with_spin_orbit_eV": 0.0, "magnetic_order": "ferrimagnetic"}, "notes_on_the_results": {"notes": ["Neither spin has a gap at the Fermi level in HSE06."]}, "run_times": {"this_property": ["HSE06 single point with band energies, 2 runs (16 atoms, 30 k-points, bands at 10 k-points, spin-polarised): 45 to 78 min each on 32 vCPUs (Intel Xeon).", "PBEsol+U single point, 3 runs (16 atoms, 9 k-points, spin-polarised): 84 s to 4.7 min each on 4 vCPUs (Intel Xeon), summing to 8.8 min.", "PBEsol+U single point, 2 runs (16 atoms, 9 k-points, spin-polarised): 98 s to 3.8 min each on 16 vCPUs.", "PBEsol+U search for the lowest filling of the orbitals (16 atoms, 9 k-points, spin-polarised, light settings): 10 min on 4 vCPUs (Intel Xeon).", "Together these used 68 vCPU-hours."]}}